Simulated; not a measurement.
{"formula": "Na4Sm3BiSe8", "space_group": "R-3m", "property": "relaxed structure and formation energy", "method": {"name": "r²SCAN+rVV10", "program": "our DFT code"}, "notes": ["A learned potential took the relaxation's first steps, and DFT finished it. No distortion of lower symmetry was looked for, except any that an order of spins or orbitals brings, so the crystal may be unstable against one.", "The values with spin–orbit coupling rest on a further run, with no atom moved. All the others leave it out. In our tests on four compounds of Pb, formation energies lay 0.12 eV per atom below measured enthalpies on average without the coupling, and 0.03 below with it.", "The hull is built from a list of measured and predicted phases of these elements, in the same method. Most of those were relaxed by a learned potential and then loosely by DFT, which in a few left the potential's cell as it was.", "A label such as Na1 counts that element's sites, in the structure's order.", "Our list of phases has no other structure of this formula, so none was compared.", "Sm is calculated as trivalent, with its 4f electrons held in the core, so their moment and levels are left out. Its PAW file is pslibrary's, regenerated with an added f projector that was set by agreement with VASP.", "Holding 4f in the core leaves false steps in formation energy from one lanthanide to the next. The energy above the hull mostly cancels these steps. A frozen 4f shell overstates the lanthanides' contraction. In our r²SCAN tests against measured cells, insulators' volumes were typically 2% too large with Pr or Nd and 1 to 2% too small with Dy to Tm, against 0.5% too large with Y, La or Lu. Sm's empty 4f level may really lie below the conduction band, and narrow the gap.", "Without spin–orbit coupling, the gap in r²SCAN+rVV10 of a compound of Pb, Bi or Po can be far wider than the real one, as it is in PbTe and Bi₂Te₃.", "With spin–orbit coupling a gap in r²SCAN+rVV10 is usually too narrow, so it needn't be nearer the real one than the gap without.", "Its values with spin–orbit coupling are our DFT code's without it, plus the changes that VASP finds in r²SCAN, since our DFT code can't add it with our PAW files that hold 4f electrons in the core."], "caution": "Some of these results are doubtful; see the notes after them.", "values": {"formation_energy_eV_per_atom": -1.696, "energy_above_hull_meV_per_atom": 2, "band_gap_eV": 2.39, "density_g_per_cm3": 5.48, "volume_Å3_per_atom": 26.21, "magnetic_order_without_4f_moments": "none", "formation_energy_with_spin_orbit_eV_per_atom": -1.675, "band_gap_with_spin_orbit_eV": 2.17, "dimensions_of_bonding": 3, "is_polar": false, "nearest_neighbours_Å": {"Sm–Se": 2.92, "Bi–Se": 2.93, "Na–Se": 3.01}, "neighbours": {"Na1": "6 Se at 3.01 Å [NaSe₆ octahedron]", "Na2": "6 Se at 3.02 Å [NaSe₆ octahedron]", "Sm": "6 Se at 2.92 Å [SmSe₆ octahedron]", "Bi": "6 Se at 2.93 Å [BiSe₆ octahedron]", "Se1": "3 Sm at 2.92 Å and 3 Na at 3.02 Å", "Se2": "2 Sm at 2.92 Å, 1 Bi at 2.93 Å and 3 Na (1 at 3.01 and 2 at 3.02 Å)"}, "lowest_mixture_of_other_formulas": [{"formula": "NaSmSe2", "space_group": "R-3m", "share_of_atoms": 0.75, "formation_energy_eV_per_atom": -1.978, "structure_is_from": "the Materials Project"}, {"formula": "NaBiSe2", "space_group": "R-3m", "share_of_atoms": 0.25, "formation_energy_eV_per_atom": -0.859, "structure_is_from": "the Materials Project"}], "energy_above_that_mixture_meV_per_atom": 2}, "structure": {"cell": {"a": 8.384, "c": 20.666}, "sites": [["Na", "3a", 0, 0, 0], ["Na", "9e", 0.5, 0, 0], ["Sm", "9d", 0.5, 0, 0.5], ["Bi", "3b", 0, 0, 0.5], ["Se", "6c", 0, 0, 0.2456], ["Se", "18h", 0.166, 0.834, 0.087]], "relaxed_in": "r²SCAN+rVV10", "before_relaxation": {"source": "a calculated one from the Alexandria database", "space_group": "R-3m", "cell": {"a": 8.475, "c": 21.087}, "sites": [["Na", "3a", 0, 0, 0], ["Na", "9e", 0.5, 0, 0], ["Sm", "9d", 0.5, 0, 0.5], ["Bi", "3b", 0, 0, 0.5], ["Se", "6c", 0, 0, 0.2443], ["Se", "18h", 0.1658, 0.8342, 0.0882]]}}, "notes_on_the_results": {"notes": ["Through its 6 Se, Na1 shares edges with 6 Na and 6 Sm, and corners with 6 Bi. Through its 6 Se, Na2 shares edges with 6 Na, 4 Sm and 2 Bi, and corners with 6 Sm. Through its 6 Se, Sm shares edges with 6 Na, 4 Sm and 2 Bi, and corners with 6 Na. Through its 6 Se, Bi shares edges with 6 Na and 6 Sm, and corners with 6 Na.", "The formation energy is relative to bcc Na, rhombohedral Sm, rhombohedral Bi and trigonal Se.", "No moments survive from a start with parallel spins.", "Whether the band gap is direct is left open, since the calculated cell is nearly 4 copies of a smaller one, whose bands it folds together.", "In VASP's r²SCAN, the gap with spin–orbit coupling is 2.21 eV, against 2.42 eV without it. Its band edges weren't searched for again with spin–orbit coupling, so its gap with that may be too wide."], "on_the_method": {"known_error": "On compounds with a large volume per atom in our tests, it missed measured formation enthalpies by 0.06 eV per atom and volumes by 1.7% on average. Its competing phases and elements may have used any of our builds. Put on one zero, their energies agreed within 0.13 meV per atom in nine of ten, but about one magnetic run in fifty ended in another state."}}, "run_times": {"relaxation_and_ground_state": ["The learned potential PET-OMat, first guess at the structure, which DFT may not use (16 atoms): 10 s on 4 vCPUs (AMD EPYC).", "Our DFT code, r²SCAN+rVV10 single point, 2 runs (16 atoms): 10 s (98 k-points) and 14 s (3×3×3 k-mesh, spin-polarised) on 4 vCPUs (AMD EPYC).", "Our DFT code, r²SCAN+rVV10 relaxation (16 atoms, 3×3×3 k-mesh, 5 steps): 6 s on 16 vCPUs (AMD EPYC).", "Our DFT code, r²SCAN+rVV10 single point with band energies (16 atoms, 3×3×3 k-mesh, bands at 36 k-points): 11 s on 16 vCPUs (Intel Xeon).", "Our DFT code, r²SCAN+rVV10 single point with band energies, 2 runs (16 atoms, 3×3×3 k-mesh): 10 s (bands at 15 k-points) and 13 s (bands at 17 k-points) on 4 vCPUs (AMD EPYC)."]}}